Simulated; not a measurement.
{"formula": "GdCu4In", "space_group": "F-43m", "property": "surface energy and work function", "of": {"face": "(1 1 0)", "termination": "half a plane of Cu, with GdCu2In at 1.28 Å beneath it as cut"}, "method": {"name": "r²SCAN on a slab", "program": "dft", "known_error": "In our r²SCAN tests on four faces of Fe and Ni, work functions were 0.25 to 1.0 eV too low, and Fe's mean surface energy matched measurement; other magnets' are untested."}, "notes": ["The slab was started in the crystal's magnetic order, and no other was tried at the face.", "The surface stress is rough: in our test on one face of a metal, it went from 0.8 to 1.9 N/m with the mesh and the thickness.", "The moments are sizes, for each element's outermost atoms, however deep those lie. Each is within a sphere whose radius is about 0.4 of its atom's shortest bond, so a change in that bond at the face changes the value by that alone.", "The cut leaves half of one plane on each side, and a face that ends in a whole plane can have very different values.", "The cut breaks 21.8 Cu–In (2.99 Å), 16.3 Cu–Cu (2.54 Å), 16.3 Gd–Cu (2.99 Å) and 5.4 Gd–In (3.12 Å) bonds per nm², for the two new faces together.", "The slab is bare and stoichiometric. A learned potential (PET-OMat, with Tb for Gd) chose its cut and starting positions, from which r²SCAN relaxed it. A reconstruction may have been missed, and no other thickness was tried.", "The remaining notes are on the crystal's structure and ground state.", "r²SCAN can choose the wrong magnetic order in a metal."], "values": {"surface_energy_J_per_m2": 1.51, "work_function_eV": 4.1, "tensile_surface_stress_averaged_over_directions_N_per_m": 1.4, "outer_atoms_move_out_from_slab_middle_A": {"Cu": -0.33}, "moment_within_spheres_of_topmost_atoms_μB": {"Gd": 7.08}, "their_moment_within_spheres_in_the_crystal_μB": {"Gd": 7.07}}, "structure": {"cell": {"a": 7.206}, "sites": [["Gd", "4a", 0, 0, 0], ["Cu", "16e", 0.6244, 0.6244, 0.6244], ["In", "4c", 0.25, 0.25, 0.25]], "relaxed_in": "r²SCAN", "starting_structure": "a calculated one from the Materials Project", "slab": {"atoms": 72, "thickness_A": 15.3, "surface_cell": {"a": 8.83, "b": 8.83, "gamma": 70.5}}}, "ground_state": {"method": "r²SCAN", "program": "dft", "energy_above_hull_meV_per_atom": 0, "magnetic_order": "antiferromagnetic"}, "notes_on_the_results": {"notes": ["Another cut of this face gives 1.55 J/m², as the mean of its two sides."]}, "run_times": {"this_property": ["The learned potential PET-OMat, first guess at the structure, which DFT may not use (24 atoms): 10 s on 4 vCPUs (AMD EPYC).", "The learned potential PET-OMat, screening and relaxations of candidate slabs, 3 runs (at most 96 atoms): from 61 s (1 face) to 2.0 min (5 faces) on 16 vCPUs, summing to 4.7 min.", "r²SCAN relaxation in a fixed cell, 5 runs (spin-polarised, cell with vacuum): from 2.5 min (48 atoms, 25 k-points, 5 steps) to 6.7 min (72 atoms, 25 k-points, 5 steps) on 16 vCPUs, summing to 20 min.", "r²SCAN relaxation in a fixed cell (72 atoms, 20 k-points, spin-polarised, cell with vacuum, 5 steps): 12 s on one H100 GPU.", "r²SCAN single point, 5 runs (spin-polarised, cell with vacuum): from 4.8 min (48 atoms, 64 k-points) to 15 min (72 atoms, 49 k-points) on 16 vCPUs, summing to 40 min.", "r²SCAN single point, 4 runs (spin-polarised): from 10 s (24 atoms, 576 k-points) to 17 s (72 atoms, 42 k-points, cell with vacuum) on one H100 GPU, summing to 53 s.", "Together these used 17 vCPU-hours and 65 s of an H100.", "These runs were for 6 cuts of its faces together."]}}